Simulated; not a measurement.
{"material": "amorphous SiO₂/largely crystalline HfO₂ with an oxide layer of 50% La and 50% U", "family": "dipole layers between amorphous silica and largely crystalline hafnia", "design": {"dopant": "U", "codopant": "La", "share": 50}, "added_cations_1e14_per_cm2": {"La": 3.63, "U": 3.63}, "method": "Learned potentials made this structure. NEP89 quenched the two films, and PET-MAD relaxed them, and then, with every mass set to 25 u, melted the middle of the stack at 5000 K, held it at 3200 K for 4.5 ps, cooled it to 1400 K in 9 ps and then to 100 K, and relaxed it. r²SCAN at 500 eV (PAW, Γ point, dipole correction) then relaxed it for up to 12 steps, towards 0.12 eV/Å. Atoms tagged 0 stayed where the potentials put them, and those tagged 2 moved as one body. The undoped stacks' and crystalline oxides' values were calculated beforehand in the DFT code, with the same PAW files. A threshold shift is the vacuum step of a blank, which is the same stack with a layer of HfO₂, less this stack's.", "check_against_measurements": "This method missed its check: for six elements, differences between mean shifts were 0.32 V off, where 0.25 was allowed and predicting no change gives 0.44. That supports a large change's direction, and not its size. The other quantities are unchecked. No measured shift was compared for U.", "limits": "There is no silicon channel, gate metal or fixed charge, and the layer was put at the interface by hand. The potentials have no explicit long-range electrostatics. PET-MAD's energies favour large dipoles more than r²SCAN's do, so it probably exaggerates differences between layers. The slab's free faces can set its gap. The melt's height is fixed by an assumed volume for each oxide, which the added thickness mostly repeats.", "note": "This is one small glass. Its step scatters from glass to glass by 0.6 to 1.2 V, depending on the layer, so only the mean of many is a prediction. A state's shares are as the DFT code divides it among the atoms, and another division would give other shares.", "zero_of_the_shifts": "The blank only adds HfO₂ to HfO₂, which should shift nothing, yet its vacuum step lies 0.26 ± 0.05 V from that of the stack with no layer, for an unknown cause. So the zero of these shifts is unsure by about that much, and those from the blank were mostly more negative than the measured ones.", "threshold_shift_of_all_cells_V": {"mean": -0.339, "standard_error": 0.064, "cells": 125, "mean_from_the_stack_with_no_layer": -0.081}, "r2SCAN": {"vacuum_step_hafnia_less_silica_eV": 0.314, "slab_gap_eV": 0.987, "highest_filled_state_shares": {"Si": 0.0, "O": 0.94, "Hf": 0.04, "U": 0.01, "La": 0.01}, "lowest_empty_state_shares": {"Si": 0.0, "O": 0.09, "Hf": 0.0, "U": 0.91, "La": 0.0}, "threshold_shift_V": -2.405, "largest_force_left_eV_per_angstrom": 0.076, "dopants": {"La": {"effective_coordination_number": 5.43, "oxygen_bond_angstrom": 2.427, "share_of_its_oxygens_on_Si": 0.32, "share_of_its_oxygens_on_Hf": 0.59}, "U": {"effective_coordination_number": 4.48, "oxygen_bond_angstrom": 2.012, "share_of_its_oxygens_on_Si": 0.37, "share_of_its_oxygens_on_Hf": 0.32}}, "Si_O_Si_bridges": 41, "oxygens_on_one_Si": 14, "O_O_bonds": 0}, "structure_from_the_learned_potentials": {"cell_angstrom": [10.5, 10.5, 30.0], "elements": "Si O Si Si Si O O O O Si O O Si O O O O O Si O O Si O O Si Si O Si O Si O O O O Si O O Si O Si O O O Si Si O Si Si Si O Si O O O Si O O O O O O O O Si O O O O O Si O O O Hf Hf Hf Hf Hf Hf O Hf O Hf O O O O O Hf Hf O O O O Hf O O O Hf O O O O O Hf O O O O Hf Hf Hf Hf O O O O O O O O Hf O Hf O O O Hf O O O O Hf O O O O Hf O Hf O O Hf O O O O O U O O U O O O La La O U O La O O O U O O O O La", "tags": "11110110001110111110001100100110001001000111100100111100011001000011011112122121111121212221122221111212121121221211221111211221112211222222122211111111111111111111111111", "positions_angstrom": [[8.448, 8.962, 11.937], [10.006, 9.226, 12.126], [4.604, 8.419, 10.553], [2.214, 7.102, 9.426], [8.864, 7.868, 6.357], [4.816, 7.945, 12.05], [1.265, 5.889, 9.913], [5.533, 2.681, 6.694], [7.373, 4.471, 6.054], [2.384, 2.802, 8.91], [4.591, 0.254, 16.53], [6.738, 9.416, 15.653], [4.743, 4.779, 11.88], [10.433, 10.126, 8.585], [4.403, 10.001, 10.336], [8.737, 1.26, 9.783], [8.318, 8.048, 10.566], [3.37, 1.768, 9.705], [7.447, 7.518, 9.323], [9.747, 3.645, 5.405], [7.304, 3.575, 8.498], [9.928, 2.061, 5.786], [7.314, 3.717, 14.324], [7.52, 10.251, 11.566], [4.35, 5.27, 8.814], [6.373, 3.944, 7.205], [2.818, 8.151, 10.515], [0.784, 9.171, 7.573], [3.167, 4.187, 8.695], [7.714, 8.264, 14.938], [1.138, 3.177, 9.863], [6.188, 0.344, 5.676], [8.029, 0.079, 7.521], [1.421, 7.861, 8.258], [0.519, 4.547, 10.518], [2.064, 2.247, 7.446], [4.922, 0.519, 8.028], [7.513, 2.179, 13.733], [10.311, 8.581, 6.436], [8.949, 4.845, 6.187], [3.718, 6.763, 8.894], [3.48, 0.737, 12.505], [7.804, 8.352, 13.306], [8.43, 4.662, 9.012], [4.747, 0.88, 9.594], [1.906, 10.106, 6.89], [2.13, 1.106, 6.313], [7.545, 1.221, 10.923], [5.07, 1.144, 6.528], [5.334, 5.141, 7.546], [5.181, 9.26, 16.218], [5.683, 5.509, 12.974], [6.1, 1.511, 10.205], [7.498, 5.911, 9.381], [7.746, 10.481, 5.915], [3.649, 1.097, 5.73], [9.071, 6.394, 5.682], [5.025, 5.042, 10.292], [0.145, 3.425, 15.898], [9.815, 1.931, 7.414], [0.899, 1.515, 5.315], [6.414, 3.793, 19.59], [9.45, 4.824, 7.744], [9.256, 0.728, 8.353], [8.181, 7.773, 7.842], [7.981, 8.925, 5.475], [9.429, 4.42, 10.251], [7.871, 2.281, 12.11], [8.751, 1.072, 5.198], [1.946, 4.915, 13.151], [5.889, 8.016, 9.571], [3.244, 5.458, 12.23], [1.809, 6.424, 21.05], [7.054, 9.222, 24.373], [5.104, 7.574, 19.364], [8.804, 6.638, 23.274], [5.301, 1.386, 23.271], [0.14, 5.067, 20.512], [5.302, 6.636, 23.275], [8.109, 9.587, 18.763], [3.317, 5.083, 20.649], [3.845, 3.544, 19.342], [7.152, 0.039, 20.595], [6.556, 1.096, 18.893], [1.801, 0.017, 24.742], [0.316, 0.512, 16.152], [0.057, 5.23, 22.795], [0.324, 9.003, 19.618], [0.053, 9.225, 24.374], [1.802, 6.636, 23.278], [0.049, 10.479, 22.79], [8.737, 1.258, 21.145], [6.946, 2.468, 16.85], [3.55, 10.474, 22.787], [0.053, 3.973, 24.376], [7.054, 2.5, 22.984], [1.8, 2.823, 24.799], [3.356, 0.895, 18.972], [8.934, 7.937, 19.685], [2.171, 8.661, 13.394], [5.176, 6.125, 21.03], [8.804, 8.074, 24.801], [1.786, 3.726, 21.116], [5.302, 0.015, 24.744], [3.663, 7.388, 13.624], [0.054, 7.755, 22.984], [8.732, 9.233, 21.159], [1.213, 4.366, 18.856], [8.8, 0.016, 24.748], [3.782, 10.396, 20.666], [8.804, 1.387, 23.273], [3.553, 9.223, 24.372], [10.397, 0.156, 20.654], [1.802, 8.076, 24.802], [5.334, 1.116, 21.197], [1.491, 6.772, 16.99], [7.054, 10.473, 22.788], [3.552, 7.749, 22.986], [3.26, 8.627, 19.873], [6.144, 1.336, 13.85], [1.858, 0.909, 21.115], [2.603, 0.543, 17.011], [0.052, 2.507, 22.981], [1.874, 2.474, 19.429], [1.976, 9.2, 17.411], [7.054, 7.749, 22.984], [8.8, 5.265, 24.745], [1.709, 7.668, 18.836], [5.603, 9.156, 20.499], [2.333, 2.502, 17.333], [5.303, 2.823, 24.798], [3.549, 5.222, 22.792], [7.305, 5.232, 20.655], [3.452, 6.279, 18.915], [7.05, 5.223, 22.79], [3.552, 2.5, 22.984], [5.3, 5.264, 24.748], [3.551, 3.971, 24.375], [8.804, 2.824, 24.801], [1.8, 1.388, 23.27], [2.534, 1.044, 15.013], [5.303, 8.074, 24.798], [7.053, 3.971, 24.373], [1.802, 5.266, 24.754], [8.717, 1.549, 14.605], [4.652, 3.224, 12.206], [7.113, 6.832, 19.349], [10.391, 6.603, 19.131], [5.576, 2.708, 18.178], [8.884, 6.515, 21.222], [4.335, 8.619, 14.996], [0.436, 2.091, 14.72], [1.793, 6.175, 14.13], [0.222, 1.38, 19.092], [8.924, 4.127, 20.412], [2.621, 4.833, 16.981], [8.462, 0.476, 17.015], [4.611, 3.202, 15.132], [5.949, 5.026, 15.107], [9.107, 8.622, 15.655], [1.548, 10.004, 11.719], [5.189, 8.324, 17.528], [0.714, 4.624, 12.112], [2.212, 3.491, 13.866], [4.073, 1.902, 13.821], [7.119, 6.776, 15.268], [0.574, 1.195, 13.1], [5.383, 4.628, 17.103], [4.231, 5.989, 15.153], [0.87, 8.336, 15.457]]}, "structure_after_r2SCAN": {"cell_angstrom": [10.5, 10.5, 30.0], "elements": "Si O Si Si Si O O O O Si O O Si O O O O O Si O O Si O O Si Si O Si O Si O O O O Si O O Si O Si O O O Si Si O Si Si Si O Si O O O Si O O O O O O O O Si O O O O O Si O O O Hf Hf Hf Hf Hf Hf O Hf O Hf O O O O O Hf Hf O O O O Hf O O O Hf O O O O O Hf O O O O Hf Hf Hf Hf O O O O O O O O Hf O Hf O O O Hf O O O O Hf O O O O Hf O Hf O O Hf O O O O O U O O U O O O La La O U O La O O O U O O O O La", "tags": "11110110001110111110001100100110001001000111100100111100011001000011011112122121111121212221122221111212121121221211221111211221112211222222122211111111111111111111111111", "positions_angstrom": [[8.579, 9.114, 11.811], [10.123, 9.493, 11.828], [4.613, 8.39, 10.457], [2.206, 7.11, 9.435], [8.864, 7.868, 6.357], [4.898, 7.876, 11.925], [1.266, 5.885, 9.907], [5.533, 2.681, 6.694], [7.373, 4.471, 6.054], [2.384, 2.802, 8.91], [4.6, 0.472, 16.048], [6.783, 9.649, 15.319], [4.748, 4.712, 11.815], [10.433, 10.126, 8.585], [4.391, 9.977, 10.278], [8.729, 1.31, 9.74], [8.332, 8.14, 10.509], [3.333, 1.733, 9.716], [7.46, 7.536, 9.31], [9.747, 3.645, 5.405], [7.304, 3.575, 8.498], [9.928, 2.061, 5.786], [7.615, 3.923, 14.162], [7.54, 10.351, 11.554], [4.35, 5.27, 8.814], [6.373, 3.944, 7.205], [2.816, 8.165, 10.507], [0.784, 9.171, 7.573], [3.167, 4.187, 8.695], [7.779, 8.426, 14.818], [1.128, 3.171, 9.84], [6.188, 0.344, 5.676], [8.029, 0.079, 7.521], [1.421, 7.861, 8.258], [0.527, 4.539, 10.509], [2.064, 2.247, 7.446], [4.922, 0.519, 8.028], [7.728, 2.407, 13.571], [10.311, 8.581, 6.436], [8.949, 4.845, 6.187], [3.718, 6.763, 8.894], [3.958, 0.594, 12.558], [8.119, 8.458, 13.221], [8.432, 4.667, 9.02], [4.739, 0.877, 9.59], [1.906, 10.106, 6.89], [2.13, 1.106, 6.313], [7.543, 1.299, 10.868], [5.07, 1.144, 6.528], [5.334, 5.141, 7.546], [5.256, 9.458, 15.894], [5.832, 5.35, 12.826], [6.074, 1.545, 10.182], [7.524, 5.929, 9.402], [7.746, 10.481, 5.915], [3.649, 1.097, 5.73], [9.071, 6.394, 5.682], [5.066, 5.001, 10.245], [-0.03, 3.593, 15.647], [9.815, 1.931, 7.414], [0.899, 1.515, 5.315], [6.297, 3.821, 19.31], [9.45, 4.824, 7.744], [9.256, 0.728, 8.353], [8.181, 7.773, 7.842], [7.981, 8.925, 5.475], [9.439, 4.434, 10.254], [7.912, 2.458, 11.932], [8.751, 1.072, 5.198], [2.012, 5.017, 13.084], [5.899, 8.032, 9.463], [3.308, 5.508, 12.15], [1.854, 6.499, 20.578], [7.082, 9.33, 23.937], [5.12, 7.682, 18.992], [8.832, 6.745, 22.838], [5.329, 1.494, 22.835], [0.109, 5.138, 20.103], [5.33, 6.743, 22.839], [8.147, 9.743, 18.44], [3.35, 5.161, 20.218], [3.785, 3.653, 18.733], [7.163, 0.122, 20.209], [6.557, 1.194, 18.476], [1.828, 0.124, 24.306], [0.433, 0.538, 15.843], [0.085, 5.337, 22.358], [0.338, 9.076, 19.198], [0.081, 9.332, 23.938], [1.83, 6.744, 22.842], [0.077, 10.586, 22.353], [8.759, 1.342, 20.697], [7.049, 2.674, 16.58], [3.578, 10.581, 22.351], [0.081, 4.08, 23.939], [7.082, 2.607, 22.547], [1.828, 2.93, 24.363], [3.37, 1.005, 18.521], [8.944, 8.018, 19.282], [2.188, 8.825, 13.253], [5.2, 6.22, 20.605], [8.832, 8.181, 24.365], [1.834, 3.806, 20.657], [5.33, 0.122, 24.308], [3.644, 7.504, 13.457], [0.082, 7.862, 22.547], [8.762, 9.291, 20.78], [1.122, 4.4, 18.423], [8.828, 0.123, 24.312], [3.799, 10.498, 20.258], [8.832, 1.494, 22.837], [3.581, 9.33, 23.936], [10.394, 0.2, 20.257], [1.83, 8.184, 24.366], [5.341, 1.235, 20.743], [1.443, 6.816, 16.682], [7.082, 10.58, 22.352], [3.58, 7.856, 22.55], [3.28, 8.717, 19.512], [6.354, 1.578, 13.771], [1.86, 1.011, 20.65], [2.553, 0.556, 16.664], [0.08, 2.614, 22.544], [1.818, 2.545, 18.984], [2.044, 9.206, 17.055], [7.081, 7.857, 22.548], [8.827, 5.372, 24.309], [1.732, 7.7, 18.518], [5.614, 9.252, 20.136], [2.114, 2.507, 16.84], [5.33, 2.93, 24.362], [3.577, 5.329, 22.356], [7.304, 5.328, 20.234], [3.499, 6.365, 18.494], [7.078, 5.331, 22.354], [3.58, 2.607, 22.548], [5.328, 5.371, 24.312], [3.579, 4.078, 23.939], [8.832, 2.931, 24.365], [1.828, 1.496, 22.834], [2.523, 1.066, 14.622], [5.331, 8.181, 24.362], [7.081, 4.078, 23.937], [1.83, 5.373, 24.318], [8.914, 1.642, 14.335], [4.472, 3.183, 12.14], [7.125, 6.929, 18.929], [10.391, 6.678, 18.762], [5.582, 2.794, 17.8], [8.893, 6.579, 20.79], [4.408, 8.728, 14.744], [0.563, 2.26, 14.551], [1.784, 6.355, 13.926], [0.171, 1.409, 18.627], [8.897, 4.213, 19.892], [2.509, 4.874, 16.54], [8.678, 0.731, 16.866], [4.721, 3.257, 15.214], [6.081, 5.13, 14.939], [9.084, 8.731, 15.704], [1.724, 10.276, 11.665], [5.246, 8.624, 17.251], [0.782, 4.59, 12.098], [2.308, 3.752, 14.031], [4.307, 1.844, 13.871], [7.105, 6.973, 15.084], [0.751, 1.618, 12.761], [5.752, 4.961, 16.861], [4.287, 6.041, 14.871], [0.778, 8.373, 15.201]]}, "run_times": ["melt and quench of 2 cells with the learned potential PET-MAD, 64 runs (170 atoms): 2,102 to 7,234 s each on 4 vCPUs (AMD EPYC, Intel Xeon).", "r²SCAN relaxation, 128 runs (170 atoms): 391 to 4,549 s each on 16 vCPUs (AMD EPYC, Intel Xeon).", "HSE06 single point, 4 runs (170 atoms): 601 to 2,364 s each on 16 vCPUs (AMD EPYC, Intel Xeon)."]}